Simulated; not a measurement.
{"formula": "NiCu", "space_group": "Pnma", "property": "electric field gradients and quadrupole couplings", "method": {"name": "r²SCAN", "program": "our DFT code", "known_error": "In our tests on 74 crystals, none a known magnet or with a U, 83 quadrupole couplings lay typically 10% from the measured ones, but small ones can be far off, and in four salts with nearly degenerate d orbitals Fe's Mössbauer splittings were mostly 1.6 to 3 times too large."}, "notes": ["The gradients are for atoms at rest. Vzz is the tensor's principal value of largest size. A coupling is the size of eQVzz/h, for the isotope's tabulated quadrupole moment Q (Stone, IAEA, INDC(NDS)-0833, 2021).", "The gradient at Ni is less sure than the known error says. In our repeats of gradients over 0.3 × 10²¹ V/m² that passed our other checks, our DFT code's and VASP's sizes differed by over a quarter at 17 of 48 sites of Ni and 12 of 44 of Ir, against 4% of all others.", "The gradients are those of the magnetic state, whose order, uneven filling of the orbitals or slight distortion can give a site a gradient or an asymmetry that the structure's symmetry forbids. Where it makes a site's atoms differ, the largest is given. An NQR line leaves out the hyperfine field of that order, which would split it.", "The remaining notes are on the crystal's structure and ground state.", "r²SCAN can give a metal moments that are too large, or that the real one lacks, and can choose the wrong order."], "caution": "Some of these results are doubtful; see the notes after them.", "structure": {"cell": {"a": 4.276, "b": 4.096, "c": 5.002}, "sites": [["Ni", "4c", 0.0765, 0.25, 0.1252], ["Cu", "4c", 0.0804, 0.25, 0.6253]], "relaxed_in": "r²SCAN", "starting_structure": "a calculated one from the Alexandria database"}, "values": {"sites": {"Ni": {"Vzz_1e21_V_per_m2": -1.41, "asymmetry": 0.58, "isotope": "61Ni", "quadrupole_coupling_size_MHz": 5.51, "highest_NQR_line_MHz": 2.91}, "Cu": {"Vzz_1e21_V_per_m2": 0.58, "asymmetry": 0.61, "Vzz_axis": "along a", "isotope": "63Cu", "quadrupole_coupling_size_MHz": 3.11, "highest_NQR_line_MHz": 1.65}}}, "ground_state": {"method": "r²SCAN", "program": "our DFT code", "energy_above_hull_meV_per_atom": 79, "magnetic_order": "ferromagnetic", "kind_of_order_is_decided_in_this_method": false}, "notes_on_the_results": {"notes": ["By Löwdin's projections, Cu's d orbitals hold 9.76 electrons, and dxy + dx²−y² − (dxz + dyz)/2 − dz² is +0.01, with z along the axis of Vzz. These counts move charge from anions to cations, so they compare only between sites with like neighbours, and to about 0.03 electron. A positive imbalance makes Vzz more positive, but uneven p orbitals, which aren't counted, often outweigh it.", "At Ni, a coarser mesh of k-points may change the gradient by up to a quarter, or by 0.04 × 10²¹ V/m² where it is small.", "The remaining notes are on the crystal's structure and ground state.", "Another structure of this formula, one from the Materials Project in space group R-3m, lies 40 meV per atom below the crystal.", "The magnetic order is undecided, since the lowest states are too close to rank with confidence."]}, "run_times": {"this_property": ["Our DFT code, r²SCAN single point with electric field gradients, 2 runs (8 atoms, spin-polarised): 52 s (1,980 k-points) and 1.8 min (4,368 k-points) on 16 vCPUs (AMD EPYC).", "Our DFT code, r²SCAN single point (8 atoms, 1,008 k-points, spin-polarised): 44 s on 16 vCPUs (AMD EPYC).", "Together these used 55 vCPU-minutes."]}}